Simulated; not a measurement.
{"formula": "CuWO4", "space_group": "P-1", "property": "surface energy and band edges", "of": {"face": "(1 0 0)", "termination": "half a plane of Cu, with 2 O at 1.16 Å, 2 O at 1.36 Å, W at 2.26 Å, W at 2.47 Å, 2 O at 3.37 Å, 2 O at 3.57 Å and 2 Cu at 4.70 Å beneath it as cut"}, "method": {"name": "r²SCAN on a slab", "program": "dft", "known_error": "Magnets with a gap are untested, and on ten faces of other crystals ionisation energies were on average 0.8 eV too low in r²SCAN and 0.4 eV off in HSE06, and up to 1.7 and 1.1 too low."}, "notes": ["The slab was started in the crystal's magnetic order, and no other was tried at the face.", "The band edges are the crystal's own, and leave out the face's states in the gap.", "The moments are sizes, for each element's outermost atoms, however deep those lie. Each is within a sphere whose radius is about 0.4 of its atom's shortest bond, so a change in that bond at the face changes the value by that alone.", "The cut leaves half of one plane on each side, and a face that ends in a whole plane can have very different values.", "The cut breaks 21.0 Cu–O (1.95 to 2.47 Å) bonds per nm², for the two new faces together.", "The slab's atoms weren't shaken in DFT, so any distortion that orders the orbitals at the face may have been missed. In our tests with a U on six faces whose ions have a choice of orbitals, shaking lowered two surface energies, by 12 and 23%.", "The slab is bare and stoichiometric. A learned potential (PET-OMat) chose its cut and starting positions, from which r²SCAN relaxed it, with its middle held. A reconstruction may have been missed.", "The values leave out spin–orbit coupling.", "The remaining notes are on the crystal's structure and ground state.", "r²SCAN can choose the wrong magnetic order, or give one to a crystal that really has none."], "caution": "Some of these results are doubtful; see the notes after them.", "values": {"surface_energy_J_per_m2": 0.75, "ionisation_energy_eV": 6.76, "electron_affinity_eV": 5.49, "gap_at_face_eV": 1.03, "filled_surface_states_above_valence_top_eV": 0.24, "tensile_surface_stress_averaged_over_directions_N_per_m": -1.7, "outer_atoms_move_out_from_slab_middle_A": {"Cu": -0.87}, "moment_within_spheres_of_topmost_atoms_μB": {"Cu": 0.64}, "their_moment_within_spheres_in_the_crystal_μB": {"Cu": 0.68}}, "structure": {"cell": {"a": 4.721, "b": 4.873, "c": 5.872, "alpha": 87.89, "beta": 82.12, "gamma": 87.03}, "sites": [["Cu", "2i", 0.0066, 0.2471, 0.3448], ["W", "2i", 0.4779, 0.2551, 0.8278], ["O", "2i", 0.2348, 0.9038, 0.3806], ["O", "2i", 0.249, 0.4298, 0.6492], ["O", "2i", 0.2836, 0.9482, 0.9104], ["O", "2i", 0.2852, 0.4295, 0.1202]], "relaxed_in": "r²SCAN", "starting_structure": "a measured one from the Crystallography Open Database", "slab": {"atoms": 144, "thickness_A": 28.0, "surface_cell": {"a": 7.49, "b": 7.77, "gamma": 100.6}}}, "ground_state": {"method": "r²SCAN", "program": "dft", "energy_above_hull_meV_per_atom": 4, "magnetic_order": "antiferromagnetic"}, "notes_on_the_results": {"notes": ["Relaxing forms new Cu–O bonds of 1.99 Å in place of severed ones, and doubles the face's cell.", "It moves Cu atoms by up to 1.3 Å, so the values are of a face that has rearranged, and may no longer end as it was cut.", "A calculation of the band edges in HSE06 failed.", "The remaining notes are on the crystal's structure and ground state.", "Without a U, the gap in r²SCAN of a compound with moments on an open d shell can be several times too narrow."]}, "run_times": {"this_property": ["The learned potential PET-OMat, first guess at the structure, which DFT may not use (24 atoms): 12 s on 4 vCPUs (AMD EPYC).", "The learned potential PET-OMat, screening and relaxations of candidate slabs, 4 runs: from 98 s (at most 96 atoms, 1 face) to 9.5 min (at most 96 atoms, 12 faces) on 16 vCPUs, summing to 22 min.", "r²SCAN relaxation in a fixed cell, 6 runs (spin-polarised, cell with vacuum): from 4.3 min (48 atoms, 8 k-points, 8 steps) to 58 min (120 atoms, 10 k-points, 5 steps) on 16 vCPUs, summing to 2.1 h.", "r²SCAN single point, 11 runs (spin-polarised): from 22 s (24 atoms, 75 k-points) to 9.1 min (120 atoms, 12 k-points, cell with vacuum) on 16 vCPUs, summing to 32 min.", "r²SCAN single point (144 atoms, 16 k-points, spin-polarised, cell with vacuum): 7.0 min on 32 vCPUs (AMD EPYC).", "r²SCAN single point with band energies, 3 runs (spin-polarised): from 15 s (24 atoms, 32 k-points, bands at 1 k-point) to 20 min (120 atoms, 12 k-points, bands at 22 k-points, cell with vacuum) on 16 vCPUs, summing to 25 min.", "r²SCAN single point with band energies (144 atoms, 16 k-points, bands at 20 k-points, spin-polarised, cell with vacuum): 23 min on 32 vCPUs (Intel Xeon).", "HSE06 single point with band energies (24 atoms, 32 k-points, bands at 2 k-points, spin-polarised): 5.8 min on 16 vCPUs (AMD EPYC).", "HSE06 single point (48 atoms, 6 k-points, spin-polarised, cell with vacuum): 35 min on 16 vCPUs (AMD EPYC).", "HSE06 single point (72 atoms, 8 k-points, spin-polarised, cell with vacuum): 71 min on 32 vCPUs (AMD EPYC).", "HSE06 single point, unfinished (96 atoms, 9 k-points, spin-polarised, cell with vacuum): 5.6 h on 32 vCPUs (Intel Xeon).", "Together these used 298 vCPU-hours.", "These runs were for 3 cuts of its faces together."]}}